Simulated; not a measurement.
{"formula": "Sr(OH)2·H2O", "space_group": "Pmc2_1", "property": "effective masses", "method": {"name": "r²SCAN+rVV10 without spin–orbit coupling or phonons, as the bare bands' conductivity masses, averaged over each edge's carriers at 300 K", "program": "The DFT code and BoltzTraP2 26.3.1", "known_error": "We have no test on bands as narrow as its holes', whose masses depend strongly on the functional, and whose real carriers often hop as small polarons, while in our tests the electrons' masses of 12 semiconductors were 8% off HSE06's."}, "notes": ["The layers lie in the ac plane.", "A carrier's mass is the harmonic mean over directions.", "The distance to the next band is the least at one k-point, among the states within 0.1 eV of the edge.", "Coordinates of k are in the reciprocal axes of the conventional cell.", "The remaining notes are on the crystal's structure and ground state.", "The gap in r²SCAN+rVV10 is typically 20 to 30% too narrow, by our tests."], "caution": "The crystal's structure or ground state is in some doubt; see the notes after the results.", "structure": {"cell": {"a": 3.646, "b": 6.117, "c": 6.578}, "sites": [["Sr", "2a", 0, 0.1317, 0], ["O", "2a", 0, 0.2837, 0.3767], ["O", "2b", 0.5, 0.0632, 0.7162], ["O", "2b", 0.5, 0.4426, 0.011], ["H", "2b", 0.5, 0.2029, 0.648], ["H", "2b", 0.5, 0.4696, 0.1556], ["H", "4c", 0.2091, 0.3766, 0.4245]], "relaxed_in": "r²SCAN+rVV10", "starting_structure": "a calculated one from the Materials Project"}, "values": {"electron_mass_mₑ": 0.51, "electron_masses_by_direction_mₑ": {"along c": 0.46, "along b": 0.53, "along a": 0.54}, "electron_mass_within_layers_mₑ": 0.5, "electron_density_of_states_mass_mₑ": 0.5, "effective_density_of_conduction_states_at_300_K_per_cm3": 8.9e+18, "conduction_bottom_at": "Γ", "distance_to_the_next_conduction_band_eV": 1.81, "hole_mass_mₑ": 3.9, "hole_masses_by_direction_mₑ": {"along c": 2.6, "along a": 2.8, "along b": 42}, "hole_mass_within_layers_mₑ": 2.7, "hole_density_of_states_mass_mₑ": 4.9, "effective_density_of_valence_states_at_300_K_per_cm3": 2.7e+20, "valence_top_at": "zone-boundary point k = (0, 0.5, 0)", "distance_to_the_next_valence_band_eV": 0.05}, "ground_state": {"method": "r²SCAN+rVV10", "program": "dft", "energy_above_hull_meV_per_atom": 0, "magnetic_order": "none"}, "notes_on_the_results": {"notes": ["The remaining notes are on the crystal's structure and ground state.", "Learned potentials relaxed some other structures of this formula and put them higher, and DFT didn't calculate them, so one may still be lower."]}, "run_times": {"this_property": ["r²SCAN+rVV10 single point with band energies, 5 runs (16 atoms, 60 k-points): from 5 s (bands at 107 k-points) to 10 s (bands at 320 k-points) on 16 vCPUs (AMD EPYC), summing to 37 s.", "r²SCAN+rVV10 single point with band energies (16 atoms, 60 k-points, bands at 25 k-points): 6 s on 4 vCPUs (AMD EPYC).", "BoltzTraP2, band interpolation and Boltzmann transport (16 atoms, 5 bands, 404 irreducible k-points): 18 s on 4 vCPUs (Intel Xeon).", "Together these used 11 vCPU-minutes."]}}